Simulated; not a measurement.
{"formula": "MgTi2Ni3", "space_group": "P4/mmm", "property": "altermagnetism and spin splitting", "method": {"name": "r²SCAN", "program": "dft", "known_error": "Its classing of a given order agreed with a second analysis for all 137 antiferromagnets in our tests, so it is as sure as the calculated order and structure."}, "caution": "The crystal's structure or ground state is in some doubt; see the notes after the results.", "values": {"is_altermagnet": false, "largest_spin_moment_within_a_sphere_μB": 0.52}, "structure": {"cell": {"a": 3.011, "c": 9.154}, "sites": [["Mg", "1a", 0, 0, 0], ["Ti", "2g", 0, 0, 0.3354], ["Ni", "1d", 0.5, 0.5, 0.5], ["Ni", "2h", 0.5, 0.5, 0.1985]], "relaxed_in": "r²SCAN", "starting_structure": "a calculated one from the Alexandria database"}, "ground_state": {"method": "r²SCAN", "program": "dft", "energy_above_hull_meV_per_atom": 37, "magnetic_order": "antiferromagnetic"}, "notes_on_the_results": {"notes": ["In the calculated order, spins are opposed in all of the Ni1–Ni1 pairs at 3.01 Å and in none at 4.26 Å. An element's sites are numbered as they come in the structure. The real crystal's pattern can be another.", "It isn't an altermagnet, since a translation takes one spin's atoms to the other's, which makes the two spins' bands the same at every k-point. None of the orders that were searched is one.", "The remaining notes are on the crystal's structure and ground state.", "Only some starts reach its moments, and DFT often gives such a metal moments that the real one lacks, so this one's may not be real."]}}